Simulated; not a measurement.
{"formula": "MgSO4", "space_group": "Cmcm", "property": "point defect", "of": {"defect": "interstitial Mg"}, "method": {"name": "r²SCAN supercell at one k-point, searched from several starting structures in PBEsol, corrected for its size, and set against HSE06's band edges", "program": "VASP 6.6.1, with our DFT code for the band edges and the permittivity, and pydefect 0.10.1 for the correction", "known_error": "This sort of defect wasn't checked systematically, but donors' levels deeper than 0.1 eV were 0.4 eV from measured ones on average, and anion vacancies' 0.6 eV; formation energies were 0.5 eV off for Schottky and Frenkel pairs, nearly all in halides, and a like calculation of neutral oxygen vacancies was 0.8 eV off."}, "notes": ["Charges from +2 to 0 were calculated, in a supercell of 96 atoms whose images lie 10.4 Å apart. There, at one mean-value k-point, away from Γ, VASP relaxed seven defect structures with PBEsol, and then, with r²SCAN, the best at each charge that the defect held. A relaxation stops, often at its first step in the second functional, once it is predicted to gain under 4 meV more in the first or 8 meV in the second, and that gain is counted. One that runs out of steps may have up to 50 meV left. The size correction (after Kumagai and Oba) uses a static permittivity of 5.0 to 8.6 by axis.", "Only its likeliest places were calculated, so a lower one may have been missed. Only the nearest neighbours are listed, so longer bonds may be left out. HSE06 often makes so wide a gap too narrow, by a few tenths of an eV or, in the widest, by over 2 eV, so levels may lie further from one edge or both than is given, and one just inside the true gap may be missed. The edges' error also passes into the formation energies of charged states, and of those with a shallow or localised carrier.", "The remaining notes are on the crystal's structure and ground state.", "The gap in r²SCAN is typically 20 to 30% too narrow, by our tests."], "caution": "Some of these results are doubtful; see the notes after them.", "values": {"host_band_gap_eV": 7.79, "stable_charges": [2, 0], "further_charges_may_be_stable": true, "transition_levels": [{"charges": "+2/0", "above_valence_band_eV": 4.73, "below_conduction_band_eV": 3.06}], "formation_energy_with_fermi_level_at_valence_band_top_eV": {"+2": -4.62, "+1": 0.46, "0": 4.84}, "formation_energy_with_fermi_level_in_mid_gap_eV": 3.16, "growth_for_these_energies": {"favours_the_defect": "most", "chemical_potentials_from_elements_at_0_K_eV": {"Mg": -3.68}, "in_equilibrium_with": ["elemental S", "solid MgO from the Materials Project"]}, "opposite_growth": {"chemical_potentials_from_elements_at_0_K_eV": {"Mg": -6.45}, "in_equilibrium_with": ["O₂ gas at 1000 K and 1 bar", "solid MgS₂O₇ from the Materials Project"], "adds_to_formation_energy_eV": 2.76}, "capture_of_a_carrier": {"charge_before": 0, "captures": "hole", "zero_phonon_line_eV": 4.38, "relaxation_energy_eV": 1.83, "mean_phonon_energy_meV": 69, "huang_rhys_factor": 26.3, "classical_barrier_to_nonradiative_capture_eV": 0.89, "emission_peak_if_radiative_eV": 2.55, "emission_width_at_300_K_eV": 0.9}}, "structure": {"cell": {"a": 5.184, "b": 7.899, "c": 6.464}, "sites": [["Mg", "4a", 0, 0, 0], ["S", "4c", 0, 0.351, 0.25], ["O", "8f", 0, 0.2493, 0.0621], ["O", "8g", 0.2346, 0.4622, 0.25]], "relaxed_in": "r²SCAN", "starting_structure": "a measured one from the Crystallography Open Database"}, "ground_state": {"method": "r²SCAN", "program": "our DFT code", "energy_above_hull_meV_per_atom": 0, "magnetic_order": "none"}, "notes_on_the_results": {"notes": ["Aligned by the mean electrostatic potential, HSE06's valence-band top lies 0.87 eV below r²SCAN's, and its conduction-band bottom 0.38 eV above r²SCAN's, whose gap is 6.53 eV with the supercell's settings. Unless it is said below, a deep level stays put while those edges move, so its depth changes by that edge's shift.", "The level (+2/0) takes more than one electron at once (negative U), and there the charge +1 lies 0.35 eV higher.", "At a charge of +2, it has 6 O at 1.99 to 2.27 Å. At a charge of 0, it has 6 O at 1.88 to 2.19 Å, and one O atom has moved 1.0 Å off its site.", "From its element at 0 K, whatever else that would form, it costs 3.68 eV less.", "At a charge of 0 the defect can capture a hole from the valence-band top, which frees 4.38 eV. The atoms then move, by 3.7 amu^½ Å in mass-weighted distance, and give 1.83 eV to phonons, so the emission peaks at 2.55 eV. Of that relaxation, 0.41 eV is the correction for the cell's size, mostly for the ions' polarisation beyond it. The motion and its forces are only those within the cell. By the forces that set off that motion, the phonons' mean energy is 69 meV, and so the Huang–Rhys factor is 26. That makes the band 0.84 eV wide at half its height in the cold, and 0.90 eV at 300 K. The two states' parabolas cross 0.89 eV up, which is the classical barrier to capture without light. Any error in HSE06's gap passes into these energies. This capture is at the level (+1/0), 4.38 eV above the valence-band top and 3.41 eV below the conduction-band bottom. That isn't among the levels above, since the state at a charge of +1 misses being stable by 0.35 eV where it comes nearest. In that state, with one unpaired electron and 92% of the atoms' spin on two O and one S, it has 5 O at 1.97 to 2.29 Å. Stiff modes rule the phonons' mean energy, so the Huang–Rhys factor is a lower bound. The hole is taken from its band's edge, though by this method it first traps itself in this crystal, by 0.91 eV, which would lower the zero-phonon line by as much. In our tests in GaN, this method's emission peaks were 0.15 to 0.9 eV too low.", "No run was made at a negative charge, since the search stops where PBEsol shows no level of the defect's own for more electrons, so such a state isn't ruled out.", "O₂ is taken as no richer than at 1000 K and 1 bar, and all else is at 0 K. With the Fermi level less than 2.31 eV above the valence-band top its energy is below zero, so it would form until it had pushed the Fermi level back."]}, "run_times": {"this_property": ["Our DFT code, r²SCAN single point (12 atoms, 72 k-points): 6 s on 4 vCPUs (AMD EPYC).", "Our DFT code, HSE06 single point with band energies (12 atoms, 48 k-points, bands at 1 k-point): 16 s on 16 vCPUs (AMD EPYC).", "Our DFT code, r²SCAN single point with band energies (12 atoms, 180 k-points, bands at 4 k-points): 10 s on 4 vCPUs (AMD EPYC).", "Our DFT code, r²SCAN DFPT Γ-point phonons, permittivity and Born charges with their ground state (12 atoms, 72 k-points, further k-points of its own for the field's response): 17 s on 16 vCPUs (AMD EPYC).", "pydefect, finite-size charge corrections, 9 runs: 2 to 4 s each on 4 vCPUs, summing to 24 s.", "Its runs, timed or not, include those on the perfect crystal, and any on an element, but not those behind its hull of competing phases."]}}